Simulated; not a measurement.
{"formula": "Sr2TiO4", "space_group": "I4/mmm", "property": "the gap in a hybrid made for molecules, with unscreened exchange at long range", "method": {"name": "a long-range corrected hybrid, starting from the crystal as relaxed in r²SCAN", "program": "dft", "settings": {"hybrid": "LC-wPBE"}, "run_in": "LC-ωPBE", "as_run": ["The DFT code calculated the crystal as relaxed in r²SCAN, with no atom moved, in LC-ωPBE, which has no exact exchange at short range and 100% at long range, on PBE."], "in_general": "CAM-B3LYP (Yanai et al., 2004) and LC-ωPBE (Vydrov and Scuseria, 2006) lack a crystal's screening. Spin–orbit coupling and zero-point motion are left out. Allowing for those, in our tests CAM-B3LYP's gaps were 1 to 3 eV too wide in semiconductors and main-group oxides, and LC-ωPBE's 4 to 5, reaching 5 and 7 with partly filled d shells. CAM-B3LYP was within about 1 eV in alkali halides and alkaline-earth fluorides. The DFT code gives the levels and the moments. Our own scripts find the band edges, taking levels between the k-mesh's points from a like hybrid of shorter range."}, "notes": ["The DFT code calculated the crystal as relaxed in r²SCAN, with no atom moved, in LC-ωPBE, which has no exact exchange at short range and 100% at long range, on PBE."], "values": {"band_gap_by_LC-ωPBE_in_eV": 8.85}, "structure": {"cell": {"a": 3.889, "c": 12.586}, "sites": [["Sr", "4e", 0, 0, 0.3547], ["Ti", "2a", 0, 0, 0], ["O", "4c", 0, 0.5, 0], ["O", "4e", 0, 0, 0.1578]], "relaxed_in": "r²SCAN", "starting_structure": "a measured one from the Crystallography Open Database"}, "notes_on_the_results": {"notes": ["Band gap (LC-ωPBE): 8.85 eV, indirect, from the zone-boundary point k = (0.5, 0.5, 0) to Γ. The least direct gap is 8.92 eV, at Γ. r²SCAN's own gap is 2.43 eV, and its least direct gap is 2.59 eV. Here k is in the reciprocal axes of the conventional cell."]}, "run_times": {"this_calculation": ["LC-ωPBE single point (7 atoms, 147 k-points): 12 s on 16 vCPUs (Intel Xeon).", "The DFT code, double-range-separated hybrid single point with band energies (7 atoms, 147 k-points, bands at 7 k-points): 62 s on 16 vCPUs (AMD EPYC).", "Together these used 20 vCPU-minutes."]}}